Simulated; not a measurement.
{"formula": "Mg6IrZn12", "space_group": "R-3", "property": "relaxed structure and formation energy", "method": {"name": "r²SCAN", "program": "dft", "known_error": "On alloys and other crystals with few anions or none in our tests, it missed measured formation enthalpies by 0.05 eV per atom and volumes by 1.5% on average. Its competing phases and elements may have used any of our builds. Put on one zero, their energies agreed within 0.13 meV per atom in nine of ten, but about one magnetic run in fifty ended in another state."}, "notes": ["A learned potential took the relaxation's first steps, and DFT finished it. No distortion of lower symmetry was looked for, except any that an order of spins or orbitals brings, so the crystal may be unstable against one.", "The values with spin–orbit coupling rest on a further run, with no atom moved. All the others leave it out.", "The hull is built from a list of measured and predicted phases of these elements, in the same method. Most of those were relaxed by a learned potential and then loosely by DFT, which in a few left the potential's cell as it was.", "In our tests the cohesive energies of 22 transition metals missed by 0.4 eV per atom on average, and a compound carries its elements' errors in proportion.", "The states at the Fermi level are averaged over about 0.1 eV.", "A label such as Zn1 counts that element's sites, in the structure's order.", "The formation energy is relative to hcp Mg, fcc Ir and hcp Zn.", "Our list of phases has no other structure of this formula, so none was compared."], "values": {"formation_energy_eV_per_atom": -0.136, "energy_above_hull_meV_per_atom": 91, "cohesive_energy_eV_per_atom": 1.98, "band_gap_eV": 0.0, "states_at_fermi_level_per_eV_per_atom": 0.29, "unenhanced_sommerfeld_coefficient_mJ_per_K2_per_mol_of_atoms": 0.68, "density_g_per_cm3": 5.99, "volume_Å3_per_atom": 16.38, "magnetic_order": "none", "formation_energy_with_spin_orbit_eV_per_atom": -0.134, "band_gap_with_spin_orbit_eV": 0.0, "states_at_fermi_level_with_spin_orbit_per_eV_per_atom": 0.29, "dimensions_of_bonding": 3, "is_polar": false, "nearest_neighbours_Å": {"Zn–Zn": 2.52, "Ir–Zn": 2.6, "Mg–Zn": 2.75}, "neighbours": {"Mg": "9 Zn at 2.75 to 2.95 Å, 1 Ir at 2.80 Å and 2 Mg at 2.94 Å", "Ir": "6 Zn at 2.60 Å and 6 Mg at 2.80 Å [icosahedron]", "Zn1": "4 Zn (1 at 2.52, 2 at 2.72 and 1 at 2.82 Å), 1 Ir at 2.60 Å and 5 Mg at 2.77 to 2.93 Å", "Zn2": "6 Zn at 2.52 to 3.09 Å and 4 Mg at 2.75 to 2.95 Å"}, "lowest_mixture_of_other_formulas": [{"formula": "MgZn2", "space_group": "P6_3/mmc", "share_of_atoms": 0.654, "formation_energy_eV_per_atom": -0.165, "structure_is_from": "the Materials Project"}, {"formula": "Mg2IrZn3", "space_group": "R-3m", "share_of_atoms": 0.293, "formation_energy_eV_per_atom": -0.386, "structure_is_from": "Alexandria"}, {"formula": "IrZn13", "space_group": "C2/m", "share_of_atoms": 0.053, "formation_energy_eV_per_atom": -0.122, "structure_is_by_analogy": true}], "energy_above_that_mixture_meV_per_atom": 91}, "structure": {"cell": {"a": 9.908, "c": 10.979}, "sites": [["Mg", "18f", 0.0279, 0.4293, 0.7138], ["Ir", "3a", 0, 0, 0], ["Zn", "18f", 0.0495, 0.1776, 0.8114], ["Zn", "18f", 0.0531, 0.8692, 0.4037]], "relaxed_in": "r²SCAN", "before_relaxation": {"source": "a calculated one from the Alexandria database", "space_group": "R-3", "cell": {"a": 10.007, "c": 11.143}, "sites": [["Mg", "18f", 0.0279, 0.4306, 0.714], ["Ir", "3a", 0, 0, 0], ["Zn", "18f", 0.0493, 0.1792, 0.8116], ["Zn", "18f", 0.0555, 0.8677, 0.4039]]}}, "notes_on_the_results": {"notes": ["No lower state came from starting with parallel spins."]}, "run_times": {"relaxation_and_ground_state": ["The learned potential PET-MAD, first guess at the structure, which DFT may not use (19 atoms): 11 s on 4 vCPUs (AMD EPYC).", "r²SCAN single point, 2 runs (19 atoms): 18 s (112 k-points, light settings) and 37 s (54 k-points, spin-polarised) on 4 vCPUs (Intel Xeon).", "r²SCAN single point, 3 runs (19 atoms): from 11 s (112 k-points, spin-polarised, light settings) to 18 s (275 k-points) on 16 vCPUs (Intel Xeon), summing to 40 s.", "r²SCAN relaxation (19 atoms, 128 k-points, 5 steps): 19 s on 16 vCPUs (Intel Xeon).", "r²SCAN single point with band energies (19 atoms, 160 k-points, bands at 136 k-points): 15 s on 16 vCPUs (AMD EPYC).", "r²SCAN single point with density of states (19 atoms, 81 k-points, 648-point k-mesh for the density of states): 22 s on 16 vCPUs (Intel Xeon).", "r²SCAN+SOC single point with density of states (19 atoms, 81 k-points, 648-point k-mesh for the density of states): 49 s on 16 vCPUs (AMD EPYC).", "Together these used 43 vCPU-minutes."]}}